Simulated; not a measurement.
{"material": "amorphous La₅₀Hf₂₀Y₁₆Ta₁₄ oxide", "nominal_atomic_percent": {"Hf": 7.3, "La": 18.25, "O": 63.5, "Ta": 5.11, "Y": 5.84}, "how_its_cells_were_made": "The learned potential PET-MAD-S 1.6 cooled 6 melts of about 99 atoms (starting temperature 3400 to 4400 K) at 74 to 250 K/ps, with its pressure corrected to DFT's, to 45% of their starting temperature, and then to 300 K in a few ps. VASP, in r²SCAN+rVV10 without spin, then relaxed each glass's atoms and volume at 0 K. Springs kept the hot anions from pairing. So fast a quench leaves more disorder than a real glass has, and the composition may really crystallise or unmix.", "cell": "Number 4 of 6. One cell's values scatter about the glass's.", "atoms_in_the_cell": {"Hf": 7, "La": 19, "O": 64, "Ta": 5, "Y": 6}, "structure": {"method": "A learned potential's quench, last relaxed in r²SCAN+rVV10 by our DFT code.", "cubic_cell_side_angstrom": 11.477, "positions_angstrom": {"Hf": [[8.72, 3.96, 11.22], [6.74, 2.22, 2.86], [2.17, 1.88, 11.24], [5.24, 0.2, 0.86], [1.83, 10.95, 5.79], [5.41, 0.11, 6.64], [4.21, 6.65, 8.81]], "La": [[10.39, 9.37, 4.06], [5.09, 4.29, 0.64], [6.29, 8.14, 11.11], [3.45, 1.91, 3.98], [1.11, 7.94, 7.24], [4.11, 8.77, 3.9], [3.63, 10.69, 9.22], [1.33, 6.71, 3.92], [0.63, 5.15, 9.69], [9.85, 0.61, 1.11], [1.56, 10.48, 1.78], [7.36, 0.8, 9.47], [9.78, 5.75, 5.82], [0.21, 10.71, 9.76], [0.88, 4.08, 1.84], [4.81, 5.28, 5.36], [7.11, 4.97, 8.41], [10.42, 2.5, 8.3], [10.52, 7.81, 0.71]], "O": [[5.19, 3.48, 3.15], [10.53, 2.76, 2.55], [6.25, 7.34, 4.65], [1.37, 3.59, 7.99], [7.77, 3.64, 1.69], [8.86, 8.17, 2.48], [6.25, 9.03, 2.53], [2.5, 2.37, 1.76], [4.14, 6.25, 11.11], [8.83, 7.46, 10.37], [4.66, 4.79, 8.34], [9.86, 5.04, 1.07], [8.02, 0.6, 2.62], [5.34, 10.03, 7.92], [1.32, 1.71, 5.4], [2.08, 1.11, 9.34], [8.91, 2.04, 10.94], [3.4, 3.4, 6.13], [10.23, 9.97, 0.14], [3.6, 3.17, 10.58], [3.24, 8.48, 1.5], [2.19, 6.85, 9.21], [1.5, 5.7, 6.13], [1.82, 10.14, 7.76], [6.48, 6.49, 1.5], [6.14, 1.33, 4.93], [10.64, 9.16, 8.23], [10.96, 3.67, 6.01], [0.64, 0.53, 0.25], [11.0, 7.55, 5.37], [1.32, 6.28, 0.44], [9.78, 4.48, 9.61], [0.7, 3.3, 11.12], [2.03, 8.92, 5.23], [9.83, 0.37, 8.92], [10.8, 5.26, 3.55], [2.62, 11.08, 3.84], [1.35, 8.96, 11.01], [10.72, 6.57, 8.13], [5.5, 10.0, 5.35], [6.87, 4.46, 6.19], [5.26, 0.38, 2.79], [8.24, 5.75, 3.69], [11.28, 10.87, 5.74], [3.41, 0.1, 0.17], [8.39, 9.73, 5.24], [8.05, 9.31, 8.24], [7.36, 0.38, 7.17], [0.41, 8.45, 2.48], [8.07, 2.81, 8.26], [11.11, 11.39, 2.98], [3.58, 6.57, 3.86], [6.14, 7.19, 9.04], [9.61, 1.42, 6.28], [5.14, 1.22, 8.5], [8.22, 6.9, 7.25], [6.92, 4.51, 10.69], [3.47, 0.52, 6.44], [6.29, 10.57, 11.07], [6.01, 1.95, 0.74], [4.02, 8.54, 10.18], [4.4, 7.25, 6.91], [1.82, 4.05, 4.05], [8.39, 3.01, 4.08]], "Ta": [[1.46, 3.81, 5.97], [2.69, 7.62, 11.41], [9.25, 4.3, 2.84], [9.25, 7.86, 8.59], [7.22, 7.32, 2.98]], "Y": [[9.34, 10.78, 7.0], [3.53, 2.75, 8.36], [7.67, 2.4, 6.12], [6.97, 10.65, 3.86], [10.83, 1.55, 4.53], [6.41, 8.43, 6.85]]}}, "density": {"method": "The volume that VASP's r²SCAN+rVV10 gave after the learned potential's quench.", "known_error": "It was 4% from the measured density (root mean square) in 45 oxide glasses and dense films.", "g_per_cm3": 6.97}, "thermal_conductivity": {"method": "Calculated by the harmonic theory of Allen and Feldman, in r²SCAN+rVV10 without spin, by our plane-wave PAW DFT code. That relaxed the cell's atoms again at its volume, to 0.003 eV/Å, and found its force constants by perturbation theory, at 500 eV and Γ. They were interpolated to 4×4×4 wavevectors, with the long-ranged forces of the Born charges. A mode's diffusivity sums its couplings to the others by the heat flux, and we gave that sum's delta function a Gaussian's standard deviation of 0.9 meV, which is four spacings of the lower half of the modes. The modes have Bose–Einstein statistics, and the structure is frozen at every temperature. Anharmonicity, the long free paths of sound waves, any electrons' heat and a film's interfaces are left out.", "known_error": "It usually reads low, and it failed its check on films. For about 55 bulk oxide glasses at room temperature, it gave a median 0.8 of the measured value, and 0.65 to 1.1 for eight in ten. About a quarter of those were measured as diffusivities, which we multiplied by our own heat capacities. For 19 oxide and nitride films the median was 0.8 too, but that range was 0.5 to 1.6, and it predicted the changes between one laboratory's films no better than assuming none. In–Zn and In–Ga–Zn oxides read 0.45 to 0.75, and no oxide of Hf or Zr could be checked. Other temperatures are nearly unchecked, and the cold values can be much lower still, as Si₃N₄'s was at 100 K.", "at_300_k_w_per_m_k": 0.734, "along_x_y_and_z_at_300_k_w_per_m_k": [0.732, 0.746, 0.724], "by_temperature_w_per_m_k": {"100 K": 0.411, "150 K": 0.54, "200 K": 0.63, "250 K": 0.692, "300 K": 0.734, "400 K": 0.785, "500 K": 0.813, "600 K": 0.829}}, "dielectric_response": {"method": "Perturbation theory in r²SCAN+rVV10 by our DFT code, on a shifted 2×2×2 mesh, with the ions' part from the harmonic modes at Γ. One soft mode can dominate that part in a cell.", "known_error": "These weren't themselves checked against measurements. In 356 oxide cells both constants were a median 2% above those of a method in VASP, whose static constant erred by about 25% against measured oxides. That one was 1.6 to 1.8 times too high for five of nine films with much La or Zr, and only 0.4 to 0.6 of the four highest measured constants, those of Nb₂O₅, SrTa₂O₆, LaLuO₃ and a bismuth borate.", "electronic_dielectric_constant": 4.21, "static_dielectric_constant": 24.0, "mean_born_charges_e": {"Hf": 4.62, "La": 4.19, "O": -2.54, "Ta": 5.6, "Y": 3.77}}, "notes_on_the_results": {"remarks": ["1 of the 6 melts showed Bragg peaks at first, and ended amorphous only when cooled again, faster."]}, "run_times": ["r²SCAN+rVV10 relaxation, perturbation theory with a field and Allen–Feldman sums in our DFT code (101 atoms): 737 s on 16 vCPUs (AMD EPYC)."]}